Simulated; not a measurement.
{"formula": "Sb4Te3", "space_group": "R-3m", "property": "phonon-limited electrical resistivity", "method": {"name": "An attempt at harmonic phonons and their coupling to the electrons by linear response in PBEsol, with spin–orbit coupling", "program": "dft", "known_error": "In our tests on 16 heavy metals it gave 0.6 to 1.3 times the measured resistivities, and typically 0.85 times."}, "notes": ["It's in PBEsol since the DFT code's linear response in r²SCAN doesn't take spin–orbit coupling."], "caution": "Some of these results are doubtful; see the notes after them.", "values": {"resistivity_300K_microohm_cm": null}, "structure": {"cell": {"a": 4.302, "c": 84.315}, "sites": [["Sb", "6c", 0, 0, 0.0319], ["Sb", "6c", 0, 0, 0.2507], ["Sb", "6c", 0, 0, 0.3195], ["Sb", "6c", 0, 0, 0.4626], ["Te", "6c", 0, 0, 0.1058], ["Te", "6c", 0, 0, 0.1841], ["Te", "6c", 0, 0, 0.3958]], "relaxed_in": "r²SCAN+rVV10", "starting_structure": "a measured one from the Crystallography Open Database"}, "ground_state": {"method": "r²SCAN+rVV10", "program": "dft", "energy_above_hull_meV_per_atom": 2, "magnetic_order": "none"}, "notes_on_the_results": {"notes": ["No value is given. On its mesh of k-points, and without spin–orbit coupling, PBEsol gives it a gap of about 0.2 eV, so the linear response wasn't started. The crystal may be a semiconductor, or a semimetal whose small pockets that mesh misses.", "The run wasn't on the structure given, but on the one to which it relaxes again in PBEsol without dispersion forces or spin–orbit coupling.", "The remaining notes are on the crystal's structure and ground state.", "The ground state's bands, in r²SCAN+rVV10, touch or overlap only slightly, and that functional can close a real gap."]}, "run_times": {"this_property": ["PBEsol single point (14 atoms, 49 k-points): 10 s on 4 vCPUs (AMD EPYC).", "PBEsol relaxation (14 atoms, 49 k-points, 7 steps): 19 s on 4 vCPUs (AMD EPYC).", "PBEsol relaxation (14 atoms, 100 k-points, 6 steps): 11 s on 16 vCPUs (AMD EPYC).", "Together these used 4.9 vCPU-minutes."]}}